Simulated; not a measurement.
{"formula": "HgTe", "space_group": "F-43m", "property": "plasma frequency and Fermi velocity", "method": {"name": "r²SCAN+rVV10", "program": "The DFT code and BoltzTraP2 26.3.1", "known_error": "In our tests on 28 metals, its plasma frequencies missed the measured ones by 13% in the median and were mostly too high, most of all in the magnets Fe and FeSn, at 1.7 and 2.6 times the measured."}, "caution": "Some of these results are doubtful; see the notes after them.", "structure": {"cell": {"a": 6.526}, "sites": [["Hg", "4a", 0, 0, 0], ["Te", "4c", 0.25, 0.25, 0.25]], "relaxed_in": "r²SCAN+rVV10", "starting_structure": "a measured one from the Crystallography Open Database"}, "values": {"plasma_frequency_eV": null, "rms_fermi_velocity_1e5_m_per_s": null, "resistivity_times_mean_free_path_1e-16_ohm_m2": null}, "measured": ["The measured band gap is 0 eV, a semimetal, at an unstated temperature, taken here to be of the form with space group F-43m (quoted by Martinez, arXiv:1908.08849, 2019).", "A measured gap includes the effects of vibrations and of spin–orbit coupling, which usually narrow it, and an optical one is lower again by the exciton's binding. Where the gap is indirect, a value that isn't said to be direct or indirect may be the lowest direct gap."], "ground_state": {"method": "r²SCAN+rVV10", "program": "dft", "energy_above_hull_meV_per_atom": 0, "magnetic_order": "none"}, "notes_on_the_results": {"notes": ["BoltzTraP2 interpolated the bands from 256 irreducible k-points. The sums over the Fermi surface are at 300 K, without spin–orbit coupling. The plasma frequency is Drude's, unscreened. All electrons are taken to have one mean free path λ, which isn't calculated. Correlations that make electrons heavier are left out. The figures below failed a check, so they are only a guide, and aren't given as values.", "The plasma frequency is 0.20 eV in all directions. The root-mean-square velocity is 3.85 × 10⁵ m/s.", "The resistivity times λ is 6200 × 10⁻¹⁶ Ω m² in all directions. A product of over 999 isn't given as a value, since it is only rough, and the k-mesh's noise can make it far too low.", "With under 0.02 states per eV and atom at the Fermi level the sums are unsure, since the k-meshes may miss or misjudge such small pockets of carriers. The valence and conduction bands overlap by next to nothing, if at all, so the number of carriers depends strongly on the temperature.", "A plasma frequency under 0.2 eV may be mostly the k-mesh's noise.", "The remaining notes are on the crystal's structure and ground state.", "The ground state's bands, in r²SCAN+rVV10, touch or overlap only slightly, and that functional can close a real gap."]}, "run_times": {"this_property": ["r²SCAN+rVV10 single point with band energies, 5 runs (2 atoms, 9×9×9 k-mesh): from 3 s (bands at 45 k-points) to 17 s (bands at 320 k-points) on 4 vCPUs (AMD EPYC), summing to 46 s.", "BoltzTraP2, band interpolation and Boltzmann transport, 3 runs (2 atoms, 3 bands): from 4 s (45 irreducible k-points) to 6 s (104 irreducible k-points) on 4 vCPUs (Intel Xeon), summing to 14 s.", "Together these used 4.0 vCPU-minutes."]}}